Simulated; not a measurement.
{"series": "Selective deposition: PCl₃ [phosphorus trichloride], with no inhibitor, on two surfaces. The first is bare Si(100), with buckled dimers (p(2×2)), and the second is each member in turn", "what_changes": "the second surface", "about": "These values are gathered from the members' own records, and the series may have further members that aren't given here. A pair of members is compared in the methods that have both. The methods disagree on it if two put it in opposite orders, each by more than any stated margin, and it's otherwise too close to tell if one is within that margin. Signs are counted likewise. A percentage is null where the mean size is within the margin. Agreement between methods doesn't show that they're right.", "quantities": [{"quantity": "log₁₀ of the precursor's uptake on the first surface over that on the second, at 250 °C", "methods_and_checks": ["Plane-wave PAW DFT, on periodic slabs. Learned potentials quenched any glass and proposed the poses and paths, and r²SCAN+rVV10 refined the lowest, so it gives the structures, bond lengths and charges. The other functionals' energies are single points on those structures, with hybrids only where the slab has a gap. A lower pose or path may exist, and only a few sorts of first reaction were searched. Rates are by transition-state theory, with the precursor at 10 Pa, and some vibrations only estimated. They can't exceed the collisions, so methods that reach that limit agree whatever their barriers. The precursor's uptake is how often an empty site gains it for at least a second. Where the bound molecule stays that long, every collision is assumed to count, less any that a calculated saddle before that state turns back. Otherwise it's the collisions times the chance of its likeliest reaction that leaves its central atom there. It has a range where a product can fall back or carry that atom off, or where the whole molecule, if it ignored its neighbours, would fill most sites but leaves within a second, as the further step that uses that state up takes a second or no time. Where r²SCAN+rVV10 has a by-product leave within that second, its calculated exit is the further step, and gives no range. A method that gives a member such a range has no value for it, so the tallies leave it out, and can overstate the agreement. An H that splits off on a metal is assumed not to return. rev-vdW-DF2 and optB88-vdW are close kin, so their agreement shows little. A star marks what is bound to the surface, and ·H a molecule or ligand that has taken up a hydrogen. This method's transition states missed our check against measurements: r²SCAN+rVV10 put 18 of 19, mostly of small molecules on silicon and metals, lower against the gas than experiments do, and was off by 0.38 eV on average (76% of their mean size, or 3.7 decades in a rate at 250 °C), and rev-vdW-DF2 by 0.30 eV (59%). A second check judged r²SCAN+rVV10's mean errors by pass marks that we fixed beforehand. Its measurements are mostly of small molecules, and its desorptions mostly of weakly bound ones, near 200 K. The 55 free-energy barriers to desorption from metals were 22% off, mostly too high, which passes, but is no better than guessing one value for all (rev-vdW-DF2 was 30% off, mostly too low, and misses). Without Au and Ag r²SCAN+rVV10's error is 32%, which would miss. The 31 on bare oxides and graphite were 18% off, which passes (rev-vdW-DF2 was 29% off, and misses). The 20 prefactors of desorption were 1.5 decades off, mostly too high, which only just passes, but is no better than guessing one value for all. The 16 free-energy barriers to a first reaction on metals were 26% off, mostly too low, which misses (rev-vdW-DF2 was 26% off, mostly too low, and misses). The 14 free-energy barriers to a layer's decomposition on metals were 51% off, mostly too high, which misses, and is no better than guessing one value for all (rev-vdW-DF2 was 50% off, and misses). The worst was four times too high, in a perfect layer that left its fragments no free site, and 3 more layers gave no value. The 10 chances that a precursor reacts at a collision were 4.2 decades off, too high in 8, which misses, and is no better than guessing one value for all (rev-vdW-DF2 was 4.0 decades off, too high in 8, and misses). About half of those references are our estimates from the dose that saturates a face, whereas the calculation is for its best site. The 12 chances that H₂ or CH₄ reacts at a collision with a metal were 1.6 decades off, too high in 12, which passes (rev-vdW-DF2 was 1.0 decades off, too high in 10, and passes). The 43 full layers' densities were 27% off, which misses. On metals the outcome was right for 42 of 43 molecules that react on heating, and 18 of 27 that leave whole, which misses. Another 5 of its slowest cases hadn't ended. No rate was checked for a precursor of Mo, Ru or Hf, on a native oxide, or for any precursor on a layer. Such calculations failed our test of whether they predict a measured selectivity. A kinetic rule, which we fixed beforehand, turned their energies into a call of growth on one surface, on the other, or with no selectivity. It was right for 22 of 50 published cases (44%), where always saying “no selectivity” is right for 25. Of the 25 selective cases it got 6 and had 3 backwards, and it called 9 of the other 25 selective. Where all the functionals agreed it was right for 19 of 38. On 24 further cases it got 11, as does that same guess. This tests the slabs, the energies and that rule together, and says nothing of any one energy's accuracy. The simpler comparisons of rates that are given here weren't tested themselves, and neither they nor the methods' agreement should be read as a forecast of whether or where a film grows. Each surface is one small, ideal patch, which is taken to stay as it is. A rate is that of the most reactive site that was found, however scarce, so a face with few such sites can seem as reactive as one with many. Steps, grain boundaries, dirt, later reactions, the precursor's decomposition in the gas and the growth of nuclei are left out, so a ratio of first steps' rates isn't a film's selectivity."], "members": [{"member": "amorphous Al₂O₃ with 7.2 OH per nm²", "note": "By r²SCAN+rVV10, on bare Si the precursor is taken up by reacting (PCl₃ → PCl₂* + Cl*), at about 10^4 s⁻¹. On bare Si DFT didn't search for a barrier on the way to that path's start, so the rate may be too high. On Al₂O₃ the precursor is taken up by reacting (O–H* + PCl₃ → O–PCl₂* + HCl), at about 10^-2 s⁻¹, or at about 10^4 s⁻¹ if the product of another path (PCl₃ → PCl₂(HO)* + Cl*, with what it took from the face in brackets), which can fall back or desorb, is used up at once. On Al₂O₃ that reaction may have an easier way than the one that is given, so the rate may be too low. Its calculated uptake is left undecided between the two by all 4 methods. Its binding on Al₂O₃ has these doubts. One of the face's protons moved to, or well towards, another atom under the bound molecule. The binding includes that, and no barrier to it was searched for. Its reaction on Al₂O₃ has these doubts. Another proposed path, which might be lower, came to nothing in DFT."}, {"member": "amorphous HfO₂ with 6.7 OH per nm²", "note": "By r²SCAN+rVV10, on bare Si the precursor is taken up by reacting (PCl₃ → PCl₂* + Cl*), at about 10^4 s⁻¹. On bare Si DFT didn't search for a barrier on the way to that path's start, so the rate may be too high. On HfO₂ the precursor is taken up by reacting (PCl₃ → PCl₂* + Cl*), at about 10^3 s⁻¹. Its calculated uptake is at least tenfold faster on bare Si by r²SCAN+rVV10, rev-vdW-DF2 and optB88-vdW, but within tenfold on the two by HSE06-D3(BJ). It's over 1 s⁻¹ on both by all 4 methods. Its reaction on HfO₂ has these doubts. Its top has no imaginary vibration among the atoms that were moved, so it's very flat, or needs more of the face to move.", "r²SCAN+rVV10": 1.6, "rev-vdW-DF2": 3.0, "optB88-vdW": 1.5, "HSE06-D3(BJ)": 0.9}, {"member": "amorphous SiO₂ with 4.1 OH per nm²", "note": "By r²SCAN+rVV10, on bare Si the precursor is taken up by reacting (PCl₃ → PCl₂* + Cl*), at about 10^4 s⁻¹. On bare Si DFT didn't search for a barrier on the way to that path's start, so the rate may be too high. On SiO₂ the precursor is taken up by reacting (O–H* + PCl₃ → O–PCl₂* + HCl), at about 10^-8 s⁻¹. Its calculated uptake is at least tenfold faster on bare Si by all 4 methods.", "r²SCAN+rVV10": 12.3, "rev-vdW-DF2": 11.7, "optB88-vdW": 10.4, "HSE06-D3(BJ)": 13.2}, {"member": "amorphous Si₂N₂O with 1.7 NH₂, 3.4 OH and 3.4 NH per nm²", "note": "By r²SCAN+rVV10, on bare Si the precursor is taken up by reacting (PCl₃ → PCl₂* + Cl*), at about 10^4 s⁻¹. On bare Si DFT didn't search for a barrier on the way to that path's start, so the rate may be too high. On Si₂N₂O the precursor is taken up by reacting (N–H* + PCl₃ → N–PCl₂* + HCl), at about 10^-6 s⁻¹. On Si₂N₂O part of that reaction's way has no calculated top, so the rate may be too high. Its calculated uptake is at least tenfold faster on bare Si by all 4 methods. Its reaction on Si₂N₂O has these doubts. One of its bonds parts where no saddle was located, so its saddle is that of another stage. At its path's end the HCl has given its proton to another atom, so its desorption energy includes its forming again.", "r²SCAN+rVV10": 9.9, "rev-vdW-DF2": 9.8, "optB88-vdW": 8.5, "HSE06-D3(BJ)": 9.8}, {"member": "dried amorphous SiO₂, with strained, exposed Si and 1.4 free OH per nm²", "note": "By r²SCAN+rVV10, on bare Si the precursor is taken up by reacting (PCl₃ → PCl₂* + Cl*), at about 10^4 s⁻¹. On bare Si DFT didn't search for a barrier on the way to that path's start, so the rate may be too high. On dried SiO₂ the precursor is taken up by reacting (PCl₃ → PCl₂* + Cl*, opening one of the face's Si–O bonds), at about 10^0 s⁻¹. Its calculated uptake is at least tenfold faster on bare Si by all 4 methods. It's over 1 s⁻¹ on both by r²SCAN+rVV10 and HSE06-D3(BJ).", "r²SCAN+rVV10": 4.1, "rev-vdW-DF2": 5.7, "optB88-vdW": 4.3, "HSE06-D3(BJ)": 3.1}, {"member": "methylated amorphous SiO₂ (a model of SiOCH), with 2.8 Si–CH₃ and 1.4 OH per nm²", "note": "By r²SCAN+rVV10, on bare Si the precursor is taken up by reacting (PCl₃ → PCl₂* + Cl*), at about 10^4 s⁻¹. On bare Si DFT didn't search for a barrier on the way to that path's start, so the rate may be too high. On SiOCH the precursor is taken up by reacting (O–H* + PCl₃ → O–PCl₂* + HCl), at about 10^-10 s⁻¹. Its calculated uptake is at least tenfold faster on bare Si by all 4 methods.", "r²SCAN+rVV10": 14.1, "rev-vdW-DF2": 13.5, "optB88-vdW": 11.9, "HSE06-D3(BJ)": 14.2}]}, {"quantity": "the precursor's binding energy on the first clean surface less that on the second, in eV, which is negative where the first binds it more strongly", "methods_and_checks": ["Plane-wave PAW DFT, on periodic slabs. Learned potentials quenched any glass and proposed the poses and paths, and r²SCAN+rVV10 refined the lowest, so it gives the structures, bond lengths and charges. The other functionals' energies are single points on those structures, with hybrids only where the slab has a gap. A lower pose or path may exist, and only a few sorts of first reaction were searched. This method's transition states missed our check against measurements: r²SCAN+rVV10 put 18 of 19, mostly of small molecules on silicon and metals, lower against the gas than experiments do, and was off by 0.38 eV on average (76% of their mean size, or 3.7 decades in a rate at 250 °C), and rev-vdW-DF2 by 0.30 eV (59%). A second check judged r²SCAN+rVV10's mean errors by pass marks that we fixed beforehand. Its measurements are mostly of small molecules, and its desorptions mostly of weakly bound ones, near 200 K. The 55 free-energy barriers to desorption from metals were 22% off, mostly too high, which passes, but is no better than guessing one value for all (rev-vdW-DF2 was 30% off, mostly too low, and misses). Without Au and Ag r²SCAN+rVV10's error is 32%, which would miss. The 31 on bare oxides and graphite were 18% off, which passes (rev-vdW-DF2 was 29% off, and misses). The 20 prefactors of desorption were 1.5 decades off, mostly too high, which only just passes, but is no better than guessing one value for all. The 16 free-energy barriers to a first reaction on metals were 26% off, mostly too low, which misses (rev-vdW-DF2 was 26% off, mostly too low, and misses). The 14 free-energy barriers to a layer's decomposition on metals were 51% off, mostly too high, which misses, and is no better than guessing one value for all (rev-vdW-DF2 was 50% off, and misses). The worst was four times too high, in a perfect layer that left its fragments no free site, and 3 more layers gave no value. The 10 chances that a precursor reacts at a collision were 4.2 decades off, too high in 8, which misses, and is no better than guessing one value for all (rev-vdW-DF2 was 4.0 decades off, too high in 8, and misses). About half of those references are our estimates from the dose that saturates a face, whereas the calculation is for its best site. The 12 chances that H₂ or CH₄ reacts at a collision with a metal were 1.6 decades off, too high in 12, which passes (rev-vdW-DF2 was 1.0 decades off, too high in 10, and passes). The 43 full layers' densities were 27% off, which misses. On metals the outcome was right for 42 of 43 molecules that react on heating, and 18 of 27 that leave whole, which misses. Another 5 of its slowest cases hadn't ended. No rate was checked for a precursor of Mo, Ru or Hf, on a native oxide, or for any precursor on a layer. These are calculated steps on ideal slabs, and no forecast of whether or where a film grows, even where the methods agree. A rule that we built on such steps called 22 of 50 published cases of selective deposition rightly (44%), where always saying “no selectivity” gets 25."], "members": [{"member": "amorphous Al₂O₃ with 7.2 OH per nm²", "note": "Its binding on Al₂O₃ has these doubts. One of the face's protons moved to, or well towards, another atom under the bound molecule. The binding includes that, and no barrier to it was searched for.", "r²SCAN+rVV10": -0.3, "rev-vdW-DF2": -0.24, "optB88-vdW": -0.13, "HSE06-D3(BJ)": -0.39}, {"member": "amorphous HfO₂ with 6.7 OH per nm²", "r²SCAN+rVV10": -0.3, "rev-vdW-DF2": -0.24, "optB88-vdW": -0.1, "HSE06-D3(BJ)": -0.32}, {"member": "amorphous SiO₂ with 4.1 OH per nm²", "r²SCAN+rVV10": -0.47, "rev-vdW-DF2": -0.34, "optB88-vdW": -0.15, "HSE06-D3(BJ)": -0.53}, {"member": "amorphous Si₂N₂O with 1.7 NH₂, 3.4 OH and 3.4 NH per nm²", "r²SCAN+rVV10": -0.56, "rev-vdW-DF2": -0.42, "optB88-vdW": -0.31, "HSE06-D3(BJ)": -0.64}, {"member": "dried amorphous SiO₂, with strained, exposed Si and 1.4 free OH per nm²", "r²SCAN+rVV10": -0.5, "rev-vdW-DF2": -0.39, "optB88-vdW": -0.21, "HSE06-D3(BJ)": -0.56}, {"member": "methylated amorphous SiO₂ (a model of SiOCH), with 2.8 Si–CH₃ and 1.4 OH per nm²", "r²SCAN+rVV10": -0.59, "rev-vdW-DF2": -0.45, "optB88-vdW": -0.27, "HSE06-D3(BJ)": -0.63}]}]}